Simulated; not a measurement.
{"formula": "In2WO6", "space_group": "P2_12_12_1", "property": "spin–orbit splittings at the band edges", "method": {"name": "r²SCAN with spin–orbit coupling", "program": "dft", "known_error": "In our tests on 11 semiconductors with no atom heavier than tellurium, r²SCAN's split-off energies were typically 5% under the measured ones (in Carrier and Wei, arXiv:cond-mat/0403409), while its gaps are usually too narrow, and its spin splittings have had only one test against measurement (Sakano et al., arXiv:1205.3005)."}, "notes": ["The bands, and so the gap, were made self-consistent with spin–orbit coupling, with no atom moved.", "The remaining notes are on the crystal's structure and ground state.", "In a wide-gap oxide of Ti, V, Nb, Ta, Mo or W, the gap in r²SCAN is typically 0 to 15% below the measured edge of absorption, by our tests."], "values": {"r²SCAN_gap_without_the_coupling_eV": 3.2, "r²SCAN_gap_with_the_coupling_eV": 3.16, "valence_top_at": "Γ", "conduction_bottom_at": "Γ", "valence_spin_splitting_meV": 0, "valence_spin_splitting_coefficient_α_eV_Å": "under 0.05", "conduction_spin_splitting_meV": 0, "conduction_spin_splitting_coefficient_α_eV_Å": 0.08}, "structure": {"cell": {"a": 4.83, "b": 8.922, "c": 20.536}, "sites": [["In", "4a", -0.001, 0.1873, 0.2004], ["In", "4a", 0.002, 0.2103, 0.9334], ["In", "4a", 0.0058, 0.6435, 0.8286], ["In", "4a", 0.0035, 0.629, 0.0617], ["W", "4a", 0.0063, 0.9962, 0.8118], ["W", "4a", 0.0055, 0.9942, 0.0605], ["O", "4a", 0.21, 0.3326, 0.4061], ["O", "4a", 0.2177, 0.64, 0.3914], ["O", "4a", 0.2165, 0.347, 0.6447], ["O", "4a", 0.2283, 0.5225, 0.5135], ["O", "4a", 0.2235, 0.6545, 0.6528], ["O", "4a", 0.2231, 0.4893, 0.7645], ["O", "4a", 0.2269, 0.1388, 0.7652], ["O", "4a", 0.225, 0.0176, 0.1378], ["O", "4a", 0.2284, 0.8323, 0.7821], ["O", "4a", 0.2303, 0.0212, 0.8882], ["O", "4a", 0.2241, 0.1483, 0.0192], ["O", "4a", 0.229, 0.8424, 0.0244]], "relaxed_in": "r²SCAN", "starting_structure": "a calculated one from the Materials Project"}, "ground_state": {"method": "r²SCAN", "program": "dft", "energy_above_hull_meV_per_atom": 8, "magnetic_order": "none"}, "notes_on_the_results": {"notes": ["Without the coupling, neither edge is a threefold level that lies clear of the other bands, so no split-off energy is given.", "Spins at the valence edge: the band's two branches lie within 1 meV of each other. Near Γ they have no splitting that is linear in k, or one with a coefficient under 0.05 eV Å. The fit gives about 0.022, which is too small to be resolved here.", "Spins at the conduction edge: the band's two branches lie within 1 meV of each other. Near Γ they part by 2αk, with a linear coefficient α of 0.08 eV Å along [0 1 0], 0.06 along [1 0 0], and next to nothing at right angles to both. The spins point towards the point or away from it, in a radial pattern, one way where k lies along [0 0 1] and the other way where it lies across that. Their component along any one axis makes up at most 63% of their squared length, with each direction of k weighted by its splitting squared. Rashba's pattern makes up 0% of the spins' squared length, with the same weights.", "The remaining notes are on the crystal's structure and ground state.", "The crystal lies 8 meV per atom above another structure of this formula, one built by analogy with a form of Fe₂WO₆, in space group Pbcn."]}, "run_times": {"this_property": ["r²SCAN+SOC single point with band energies (72 atoms, 12 k-points, with a search for the band edges over many further k-points): 13 min on 16 vCPUs (AMD EPYC)."]}}